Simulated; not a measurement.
{"formula": "ScCo2Sn", "space_group": "Fm-3m", "property": "magnetocrystalline anisotropy and orbital moments", "method": {"name": "r²SCAN with spin–orbit coupling, in the projected form, by second variation, summed by tetrahedra", "program": "dft", "known_error": "On 20 ferromagnetic metals in our tests, given their measured structures and orders, it had the measured easy direction for 16 and the anisotropy constant within a factor of two for 10, but another order can reverse its sign. r²SCAN has no unique form for spins that can tilt. On 60 random magnets with small cells, in the DFT code but with smearing, older PAW data and coarser k-meshes, the spin–orbit part in its multicollinear form, which we trust less, differed from the projected form's by a median of 21%, and had the other sign for 6. In the projected form, second variation came within 10% of self-consistent runs for 56 of the 58 of those that had both."}, "notes": ["The anisotropy is for 0 K, and includes the dipolar energy. We haven't tested the orbital moments against measurements.", "The remaining notes are on the crystal's structure and ground state.", "r²SCAN can give a metal moments that are too large, or that the real one lacks, and can choose the wrong order."], "caution": "The crystal's structure or ground state is in some doubt; see the notes after the results.", "values": {"anisotropy_constant_MJ_per_m3": -0.58, "anisotropy_energy_meV_per_magnetic_atom": -0.11, "easy_plane_at_right_angles_to": "c", "direction_is_clear_of_the_k_point_error": true, "orbital_moments_μB": {"spins along c": {"Co": 0.05}, "spins along a": {"Co": 0.057}}}, "structure": {"cell": {"a": 6.218}, "sites": [["Sc", "4a", 0, 0, 0], ["Co", "8c", 0.25, 0.25, 0.25], ["Sn", "4b", 0.5, 0.5, 0.5]], "relaxed_in": "r²SCAN", "starting_structure": "a measured one from the Crystallography Open Database"}, "ground_state": {"method": "r²SCAN", "program": "dft", "energy_above_hull_meV_per_atom": 0, "magnetic_order": "antiferromagnetic"}, "notes_on_the_results": {"notes": ["In the calculated order, spins are opposed in 1/3 of the Co–Co pairs at 3.11 Å and in 2/3 at 4.40 Å. The real crystal's pattern can be another.", "Spin–orbit coupling is added to the collinear state by second variation. In r²SCAN the spin moments within atomic spheres are Co ±1.33 μB.", "The spins lie in the plane at right angles to c. Along c they cost 0.110 meV per magnetic atom more, so K = −0.58 MJ/m³, to within about 0.01 from the k-points and how they are summed. The order has less symmetry than the crystal, and this is for the domain whose spins are reversed by the shortest step along [011] and kept by that along [110].", "In meV per magnetic atom, the energy along a less that along c is made of −0.092 from spin–orbit coupling in second variation with smearing, +0.000 from removing the smearing and −0.017 from the dipolar fields between the atoms (without a sample's shape). Half the change in each element's spin–orbit energy is Sc +0.002, Co −0.089, Sn −0.005. That splits what two elements cause together equally between them, and would add up to the first part if second order were exact.", "Orbital moments are means over a site's atoms, projected on orthogonalised (Löwdin) atomic orbitals, in second variation, and positive where parallel to the atom's spin.", "The dipolar part is summed over the spin density of the run without spin–orbit coupling. It leaves out each atom's field on itself, taking an atom to be all the points that lie nearest to it. With touching spheres as the atoms, it would be −0.016 meV per magnetic atom, in place of −0.017.", "In its projected form, r²SCAN sees the spin density only along the direction that is being tested, so a tilt of the spins away from that direction has no exchange field.", "The finest k-mesh has 3,456 points. The directions' energies are summed on it by tetrahedra, which have no smearing but converge more slowly with the k-mesh. The density, the spin and orbital moments and the elements' shares have a Gaussian smearing of 0.1 eV. The PAW data and the cutoff, of 561 eV, are the defaults of the DFT code.", "The remaining notes are on the crystal's structure and ground state.", "In its magnetic order, a distortion strains the crystal by up to 2.1%, which is averaged out in the structure that is given."]}, "run_times": {"this_property": ["r²SCAN single point (8 atoms, 432 k-points, spin-polarised): 15 s on 4 vCPUs (Intel Xeon).", "NumPy and SciPy, dipolar sum over the spin density: 3 s on 4 vCPUs (Intel Xeon).", "r²SCAN single point with force-theorem magnetic anisotropy, continued from the converged state (8 atoms, 432 k-points, 3,456-point k-mesh for the non-self-consistent bands, spin-polarised): 2.0 min on 4 vCPUs (Intel Xeon).", "Together these used 9.1 vCPU-minutes."]}}